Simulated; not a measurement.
{"formula": "CsTa3O6(SeO3)2", "space_group": "P-3m1", "property": "point defect", "of": {"defect": "Ba on Cs's site"}, "method": {"name": "r²SCAN supercell at one k-point, searched from several starting structures in PBEsol, relaxed in VASP, given its energies by single points in our DFT code, corrected for its size, and set against HSE06's band edges", "program": "VASP 6.6.1 for the supercells' structures, with our DFT code for their energies, our DFT code for the band edges and the permittivity, and pydefect 0.10.1 for the correction", "known_error": "Twenty donors' levels were 0.15 eV from measured ones on average, but the seven deeper than 0.1 eV were 0.4 off and the worst 1.4; formation energies were 0.5 eV off for Schottky and Frenkel pairs, nearly all in halides, and a like calculation of neutral oxygen vacancies was 0.8 eV off. All those tests but the oxygen vacancies' had VASP's energies for the supercells, and not our DFT code's. The cells weren't relaxed again in our DFT code, which would usually change the energies only slightly."}, "notes": ["Charges from +1 to −1 were calculated, in a supercell of 54 atoms whose images lie 9.6 Å apart. There, at one mean-value k-point, away from Γ, VASP relaxed eleven defect structures with PBEsol, and then, with r²SCAN, the best at each charge that the defect held. A relaxation stops, often at its first step in the second functional, once it is predicted to gain under 4 meV more in the first or 8 meV in the second, and that gain is counted. One that runs out of steps may have up to 50 meV left. The size correction (after Kumagai and Oba) uses a static permittivity of 8 to 61 by axis.", "Only the nearest neighbours are listed, so longer bonds may be left out. In such a compound of Ta, HSE06's gap may be too wide as well as too narrow, and the levels' depths err with it. The edges' error also passes into the formation energies of charged states, and of those with a shallow or localised carrier.", "The remaining notes are on the crystal's structure and ground state.", "In a wide-gap oxide of Ti, V, Nb, Ta, Mo or W, the gap in r²SCAN is typically 0 to 15% below the measured edge of absorption, by our tests."], "caution": "Some of these results are doubtful; see the notes after them.", "structure": {"cell": {"a": 5.549, "c": 10.662}, "sites": [["Cs", "1a", 0, 0, 0], ["Ta", "1b", 0, 0, 0.5], ["Ta", "2d", "1/3", "2/3", 0.3016], ["Se", "2d", "1/3", "2/3", 0.7501], ["O", "6i", 0.1658, 0.8342, 0.3918], ["O", "6i", 0.4925, 0.5075, 0.8233]], "relaxed_in": "r²SCAN", "starting_structure": "a measured one from the Crystallography Open Database"}, "values": {"host_band_gap_eV": 4.14, "stable_charges": [1, 0], "further_charges_may_be_stable": true, "transition_levels": [{"charges": "+1/0", "above_valence_band_eV": 4.13, "below_conduction_band_eV": 0.01, "kind": "shallow donor"}], "formation_energy_with_fermi_level_at_valence_band_top_eV": {"+1": -2.0, "0": 2.13}, "formation_energy_with_fermi_level_in_mid_gap_eV": 0.07, "growth_for_these_energies": {"favours_the_defect": "most", "chemical_potentials_from_elements_at_0_K_eV": {"Ba": -7.0, "Cs": -3.81}, "in_equilibrium_with": ["elemental Se", "solid Ta₂O₃(SeO₃)₂ (structure by analogy)", "solid BaSe₂O₅ from the Materials Project", "solid Ba₂Ta₆O₁₅(SeO₃)₂ (structure by analogy)"]}}, "ground_state": {"method": "r²SCAN", "program": "our DFT code", "energy_above_hull_meV_per_atom": 0, "magnetic_order": "none"}, "notes_on_the_results": {"notes": ["Aligned by the mean electrostatic potential, HSE06's valence-band top lies 0.71 eV below r²SCAN's, and its conduction-band bottom 0.29 eV above r²SCAN's, whose gap is 3.14 eV with the supercell's settings. These values leave out spin–orbit coupling, which narrows the ground state's gap by 0.08 eV. Unless it is said below, a deep level stays put while those edges move, so its depth changes by that edge's shift.", "The formation energies and levels are from single points in our DFT code with r²SCAN, at the same k-point, on the structures that VASP relaxed: the perfect cell's and the defect's at a charge of +1. The elements' energies are our DFT code's too, as the chemical potentials are. The structures, the spins, the orbitals that decide which states count and the band masses are VASP's. So are r²SCAN's own gap and band edges above.", "The level (+1/0) is shallow: no deeper state of its electron was found by a search that began in PBEsol, and a hydrogen-like model with a calculated band mass of 0.94 free-electron masses binds it by roughly 0.013 eV.", "At a charge of +1, it has 12 O at 2.97 to 3.59 Å, where Cs had 12 O at 3.35 Å, and lies 0.4 Å off the site.", "At a charge of −1 the extra electrons spread widely from each of the search's usual starting structures that settled in PBEsol, whose conduction band lies too low. A DX centre isn't ruled out.", "O₂ is taken as no richer than at 1000 K and 1 bar, and all else is at 0 K. With the Fermi level less than 2.00 eV above the valence-band top its energy is below zero, so it would form until it had pushed the Fermi level back."]}, "run_times": {"this_property": ["Our DFT code, r²SCAN single point (18 atoms, 48 k-points): 10 s on 4 vCPUs (Intel Xeon).", "Our DFT code, HSE06 single point with band energies (18 atoms, 36 k-points, bands at 1 k-point): 47 s on 16 vCPUs (AMD EPYC).", "Our DFT code, r²SCAN single point with band energies (18 atoms, 81 k-points, bands at 4 k-points): 12 s on 4 vCPUs (Intel Xeon).", "Our DFT code, r²SCAN DFPT Γ-point phonons, permittivity and Born charges with their ground state (18 atoms, 48 k-points, further k-points of its own for the field's response): 40 s on 16 vCPUs (AMD EPYC).", "pydefect, finite-size charge corrections, 13 runs: 2 to 3 s each on 4 vCPUs (AMD EPYC), summing to 30 s.", "Our DFT code, r²SCAN single point, 2 runs (54 atoms, 1 k-point): 7 s and 17 s (charged cell) on 4 vCPUs (Intel Xeon).", "Its runs, timed or not, include those on the perfect crystal, and any on an element, but not those behind its hull of competing phases."]}}